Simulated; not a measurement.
{"formula": "ZrNbO4", "space_group": "C2/m", "property": "electronic permittivity and Born charges", "method": {"name": "HSE06 perturbation theory, with the ions held, on the structure from r²SCAN", "program": "dft", "known_error": "In our tests of HSE06 on 19 crystals without moments, the electronic permittivity was typically 2% from the measured one, and at worst 35% too low."}, "notes": ["The indices and the reflectance, at normal incidence, hold well below the gap and above the vibrations, and the polarisability is by Clausius and Mossotti's relation. A single permittivity is a mean over directions, and the single index and the reflectance follow from the mean electronic permittivity. The principal indices are listed lowest first, and the birefringence is their spread.", "Tensors have x along a and y in the plane of a and b, and a Born tensor is that of the atom at its site's listed position, with a row for each direction of the field. An element's sites are numbered in the structure's order."], "caution": "Some of these results are doubtful; see the notes after them.", "structure": {"cell": {"a": 13.451, "b": 3.884, "c": 6.87, "beta": 110.43}, "sites": [["Zr", "4i", 0.1924, 0, 0.2674], ["Nb", "4i", 0.0924, 0, 0.6643], ["O", "4i", 0.0561, 0, 0.334], ["O", "4i", 0.1416, 0, 0.9729], ["O", "4i", 0.2578, 0, 0.6501], ["O", "4i", 0.3732, 0, 0.3351]], "relaxed_in": "r²SCAN", "starting_structure": "a calculated one from the Open Quantum Materials Database"}, "values": {"electronic_permittivity": 5.2, "refractive_index": 2.28, "principal_refractive_indices": [2.123, 2.144, 2.547], "birefringence": 0.425, "reflectance_below_the_gap": 0.152, "electronic_polarisability_Å3_per_formula_unit": 11.7, "electronic_permittivity_tensor": [[4.69, 0, 0.57], [0, 4.6, 0], [0.57, 0, 6.31]], "born_charges_e": [{"site": "Zr", "mean": 5.65, "tensor": [[5.51, 0, -0.18], [0, 4.81, 0], [-0.54, 0, 6.64]]}, {"site": "Nb", "mean": 5.26, "tensor": [[3.59, 0, -0.07], [0, 6.87, 0], [-0.83, 0, 5.33]]}, {"site": "O1", "mean": -2.14, "tensor": [[-3.41, 0, 1.16], [0, -1.21, 0], [2.0, 0, -1.79]]}, {"site": "O2", "mean": -3.05, "tensor": [[-0.77, 0, -0.63], [0, -1.13, 0], [0.34, 0, -7.26]]}, {"site": "O3", "mean": -2.77, "tensor": [[-2.7, 0, -0.13], [0, -3.81, 0], [-0.6, 0, -1.81]]}, {"site": "O4", "mean": -2.95, "tensor": [[-2.22, 0, -0.16], [0, -5.53, 0], [-0.36, 0, -1.1]]}]}, "ground_state": {"method": "r²SCAN", "program": "dft", "energy_above_hull_meV_per_atom": 110, "magnetic_order": "none"}, "notes_on_the_results": {"notes": ["Where the gap without exact exchange is narrow or closed, as it is here, HSE06's electronic permittivity can be far off.", "The structure's stability wasn't tested in HSE06. In r²SCAN a vibration at Γ is imaginary, at 108i cm⁻¹.", "The remaining notes are on the crystal's structure and ground state.", "Another structure of this formula, one from the Materials Project in space group C2/c, lies 30 meV per atom below the crystal.", "In r²SCAN, a gap as narrow as this crystal's is often half the real one, or less."]}, "run_times": {"this_property": ["HSE06 single point (12 atoms, 60 k-points): 13 s on 16 vCPUs (AMD EPYC).", "HSE06 DFPT permittivity and Born charges with their ground state (12 atoms, 60 k-points, further k-points of its own for the field's response): 5.6 min on 16 vCPUs (Intel Xeon).", "Together these used 93 vCPU-minutes."]}}